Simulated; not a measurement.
{"formula": "K4MgU3O12", "space_group": "Im-3m", "property": "spin–orbit splittings at the band edges", "method": {"name": "r²SCAN with spin–orbit coupling", "program": "dft", "known_error": "In our tests on 11 semiconductors with no atom heavier than tellurium, r²SCAN's split-off energies were typically 5% under the measured ones (in Carrier and Wei, arXiv:cond-mat/0403409), while its gaps are usually too narrow, and its spin splittings have had only one test against measurement (Sakano et al., arXiv:1205.3005)."}, "notes": ["The bands, and so the gap, were made self-consistent with spin–orbit coupling, with no atom moved.", "The crystal has an inversion, which with time reversal keeps every level twofold, so no band's spins are split.", "The remaining notes are on the crystal's structure and ground state.", "Where empty 5f levels set the gap, that in r²SCAN can be far narrower than a hybrid functional's, and we haven't tested it against measurement.", "With spin–orbit coupling a gap in r²SCAN is usually too narrow, so it needn't be nearer the real one than the gap without."], "structure": {"cell": {"a": 8.468}, "sites": [["K", "8c", 0.25, 0.25, 0.25], ["Mg", "2a", 0, 0, 0], ["U", "6b", 0, 0.5, 0.5], ["O", "12d", 0.25, 0, 0.5], ["O", "12e", 0.2657, 0, 0]], "relaxed_in": "r²SCAN", "starting_structure": "a calculated one from the Alexandria database"}, "values": {"r²SCAN_gap_without_the_coupling_eV": 2.45, "r²SCAN_gap_with_the_coupling_eV": 1.88, "valence_top_at": "Γ", "conduction_bottom_at": "H", "valence_spin_splitting_meV": 0, "valence_spin_splitting_coefficient_α_eV_Å": 0, "conduction_spin_splitting_meV": 0, "conduction_spin_splitting_coefficient_α_eV_Å": 0}, "ground_state": {"method": "r²SCAN", "program": "dft", "energy_above_hull_meV_per_atom": 16, "magnetic_order": "none"}, "notes_on_the_results": {"notes": ["Without the coupling, the valence edge at N has three levels within 103 meV. With it, the second pair of levels there lies 188 meV lower than the first, and the third 314 meV lower. The closest fit to one threefold level has a split-off energy of 208 meV. That doesn't count as a value, since the fit misses one of the levels by 68 meV.", "Without the coupling, the conduction edge isn't a threefold level that lies clear of the other bands, so it gets no split-off energy."]}, "run_times": {"this_property": ["r²SCAN+SOC single point with band energies (20 atoms, 3×3×3 k-mesh, with a search for the band edges over many further k-points): 10 s on 16 vCPUs (Intel Xeon)."]}}